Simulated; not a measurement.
{"formula": "TiPd6Sb", "space_group": "P4/mmm", "property": "orbital make-up of the electronic states", "method": {"name": "r²SCAN, with Löwdin's projections of the states", "program": "our DFT code", "known_error": "In our tests on 61 crystals, our DFT code and VASP agreed within 0.05 eV on a centre and 1 point on a share nine times in ten, but another choice of orbitals often changes a share by 10 to 60% of itself, and typically moves a centre by 0.1 eV, or by 0.3 for an early metal's d and 0.7 for a metal's p."}, "notes": ["Our DFT code projects the states on free atoms' orbitals, made orthogonal by Löwdin's method, and our own script averages over energy, so counts and shares are approximate.", "A shell's centre is the mean energy of the middle 80% of its filled states, over all its element's atoms, and its marks are the means around their 10% and 90% points. Its count includes its share of the bonds, so a formally empty shell has one too.", "Energies are from the Fermi level, and states are counted down to −12 eV, or −17 for Ti 3d, Sb 5s and Sb 5p. A shell may have gaps between its marks, so its centre is a mean and needn't be a level. Weight in a distant band can pull a mark far out, and the centre too.", "Densities of states are of both spins, and are converged to about 5%, except beside narrow peaks and in dips. Those at the Fermi level are averaged over about 0.1 eV, so beside a steep edge they take in its tail.", "The rest of the states lies in shells that aren't named, such as most elements' outer s, or in no orbital, as between the atoms. Most metals' empty p shells aren't projected on, so their neighbours' counts and shares take in part of that weight.", "These states are calculated without spin–orbit coupling, which would split Sb 5p."], "structure": {"cell": {"a": 5.624, "c": 3.919}, "sites": [["Ti", "1a", 0, 0, 0], ["Pd", "2f", 0, 0.5, 0], ["Pd", "4k", 0.2409, 0.2409, 0.5], ["Sb", "1c", 0.5, 0.5, 0]], "relaxed_in": "r²SCAN", "starting_structure": "a calculated one from the Alexandria database"}, "values": {"filled_shells": {"Ti 3d": {"electrons_per_atom": 2.6, "centre_eV": -2.77, "lower_mark_eV": -5.1, "upper_mark_eV": -0.5}, "Pd 4d": {"electrons_per_atom": 9.3, "centre_eV": -3.29, "lower_mark_eV": -5.2, "upper_mark_eV": -1.4}, "Sb 5s": {"electrons_per_atom": 1.6, "centre_eV": -10.18, "lower_mark_eV": -11.6, "upper_mark_eV": -2.2}, "Sb 5p": {"electrons_per_atom": 3.2, "centre_eV": -4.87, "lower_mark_eV": -6.6, "upper_mark_eV": -0.9}}, "states_at_the_fermi_level_per_eV_per_atom": 0.48, "mean_states_per_eV_per_atom_in_ranges_from_the_fermi_level": {"−1.5 to 0 eV": 0.65, "−0.3 to 0 eV": 0.37, "0 to 0.3 eV": 0.54, "0 to 1.5 eV": 0.85}, "shares_at_the_fermi_level_percent": {"Pd 4d": 48, "Sb 5p": 23, "Ti 3d": 21, "the rest": 8}, "states_at_the_fermi_level_per_eV_per_atom_of_its_element": {"Ti 3d": 0.8, "Pd 4d": 0.3, "Sb 5s": 0.017, "Sb 5p": 0.86}}, "ground_state": {"method": "r²SCAN", "program": "our DFT code", "energy_above_hull_meV_per_atom": 46, "magnetic_order": "none"}, "notes_on_the_results": {"notes": ["Within 1.5 eV of the Fermi level the density of states, per eV and atom and averaged over about 0.1 eV, is highest (1.42) at +0.90 eV. It stays above half of that from +0.48 to +1.28 eV. Within 1.5 eV of the Fermi level it is lowest (0.27) at −0.35 eV."]}, "run_times": {"this_property": ["Our DFT code, r²SCAN single point with density of states (8 atoms, 441 k-points, 2,448-point k-mesh for the density of states): 16 s on 16 vCPUs (AMD EPYC)."]}}